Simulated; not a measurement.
{"formula": "Rb3Sr2NpTe6", "space_group": "C2/m", "property": "magnetic ground state among collinear orders", "method": {"name": "r²SCAN+rVV10", "program": "dft", "known_error": "On compounds of Ce, Yb and the actinides in our tests, it told rightly whether a magnet has a net moment or is an antiferromagnet in 29 of 41, and gave moments to 30 of 43 that have no magnetic order."}, "notes": ["The moments are spins alone, and a site's is that within a sphere whose radius is about 0.4 of its atom's shortest bond.", "A label such as Te1 counts that element's sites, in the structure's order.", "A partly filled 5f shell has several states in r²SCAN, and a calculation can end in one that is up to 0.1 eV per atom above the lowest, with another gap and another ranking of the magnetic orders.", "The moments on neptunium are the spins alone, without the orbital moment, which opposes the spin and is usually as large or larger. The real moments on neptunium, and their order, may be quite different, or they may vanish.", "The fillings of the 5f orbitals in these states weren't compared, so some of the difference between them may not be a coupling of the spins.", "Spin–orbit coupling, which is left out, splits the 5f bands of neptunium, and may change the band gap markedly."], "caution": "Some of these results are doubtful; see the notes after them.", "values": {"magnetic_order": "antiferromagnetic", "kind_of_order_is_decided_in_this_method": true, "net_moment_μB_per_formula_unit": 0.0, "site_moments_μB": {"Np": [3.19, -3.19], "Te1": [0.12, -0.12], "Te2": [0.12, -0.12]}, "list_of_orders": [{"order": "spins opposed in all of the Np–Np pairs at 8.07 Å and none at 8.90 Å", "energy_meV_per_magnetic_atom": -33}, {"order": "spins opposed in none of the Np–Np pairs at 8.07 Å and all at 8.90 Å", "energy_meV_per_magnetic_atom": -0.2}, {"order": "parallel spins", "energy_meV_per_magnetic_atom": 0}, {"order": "the ground state's order (spins opposed in all of the Np–Np pairs at 8.07 Å and all at 8.90 Å)", "energy_meV_per_magnetic_atom": 0.7}]}, "structure": {"cell": {"a": 8.078, "b": 13.955, "c": 8.911, "beta": 107.5}, "sites": [["Rb", "2a", 0, 0, 0], ["Rb", "4g", 0, 0.3246, 0], ["Sr", "4h", 0, 0.1654, 0.5], ["Np", "2d", 0, 0.5, 0.5], ["Te", "4i", 0.2664, 0, 0.7123], ["Te", "8j", 0.2223, 0.3461, 0.7086]], "relaxed_in": "r²SCAN+rVV10", "starting_structure": "a calculated one from the Alexandria database"}, "ground_state": {"method": "r²SCAN+rVV10", "program": "dft", "energy_above_hull_meV_per_atom": 67}, "notes_on_the_results": {"notes": ["By their coarse meshes of k-points, the list's energies can be several meV off.", "Spins are opposed in all of the Np–Np pairs at 8.06 Å and in none at 8.08 Å. With its spins parallel, the net moment is 2.00 μB per formula unit, which counts the spin outside the spheres too.", "This is the lowest state found from six collinear starts. The list's distances and energies, per Np, are from rougher runs with fewer k-points, on the structure relaxed from parallel spins. With the two compared states relaxed and with the full k-points, this state lies 33 meV per Np below parallel spins. The order that is lowest in the list ends 3.8 meV per Np above this one. The list leaves out further states, from +7.0 up.", "Its bands and formation energy have no values with spin–orbit coupling, since the further runs for that didn't find the crystal's gap again, even without the coupling.", "The sizes of their spin moments in μB with the coupling, and in brackets without it, are: Np 2.94 (3.17).", "In r²SCAN+rVV10, a gap as narrow as this crystal's is often half the real one, or less."]}}